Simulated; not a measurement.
{"formula": "Fe3Al8", "space_group": "C2/c", "property": "magnetic moments under pressure", "method": {"name": "r²SCAN, from cells of slightly less and more volume with the shape and atoms relaxed, at 0 K", "program": "dft", "known_error": "In our tests of r²SCAN on three strongly magnetic metals, the net moment's fall with pressure was within 12% of the measured one in two of them, but three times too small in YFe₂, and in 29 crystals whose d ln m/d ln V was 1 or more, another meta-GGA found no magnetic order in half, and typically differed by a factor of two in the rest."}, "notes": ["The remaining notes are on the crystal's structure and ground state.", "r²SCAN puts the magnetic metals Cr, Fe and Co too low in energy beside many of their compounds, so one that has been made can seem unstable, most of all where that element is among its competing phases.", "r²SCAN can give a metal moments that are too large, or that the real one lacks, and can choose the wrong order."], "structure": {"cell": {"a": 11.227, "b": 6.391, "c": 8.587, "beta": 104.7}, "sites": [["Fe", "4e", 0, 0.0783, 0.25], ["Fe", "8f", 0.1758, 0.4278, 0.4248], ["Al", "8f", 0.0602, 0.4268, 0.1384], ["Al", "8f", 0.0968, 0.1292, 0.5473], ["Al", "8f", 0.1292, 0.2146, 0.894], ["Al", "8f", 0.2234, 0.1148, 0.2805]], "relaxed_in": "r²SCAN", "starting_structure": "a calculated one from the Open Quantum Materials Database"}, "values": {"log_moment_slope_with_log_volume": 5.16, "hydrostatic_bulk_modulus_GPa": 113}, "ground_state": {"method": "r²SCAN", "program": "dft", "energy_above_hull_meV_per_atom": 10, "magnetic_order": "antiferromagnetic"}, "notes_on_the_results": {"notes": ["With 2% less and more volume (steps of 0.02 in ln V), and the shape and atoms relaxed, in the same magnetic order, the pressure changes by +2.37 and −2.16 GPa, which is a bulk modulus of 113 GPa. Each 1% of volume changes a by 0.29%, b by 0.35% and c by 0.36%, and the angles too.", "The integral of the spin density's size, which is 0.40 μB per atom, changes by −10.83% when squeezed and by +9.81% when stretched, so d ln m/d ln V is 5.16.", "The remaining notes are on the crystal's structure and ground state.", "Against the structure on which the magnetic orders were first compared, the lowest one's relaxation shifts atoms by up to 0.05 Å."]}, "run_times": {"this_property": ["r²SCAN relaxation in a fixed cell, 7 runs (44 atoms, 150 k-points, spin-polarised): from 96 s (2 steps) to 3.3 min (5 steps) on 16 vCPUs (AMD EPYC), summing to 15 min."]}}